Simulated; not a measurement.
{"series": "N going under W(110)", "what_changes": "the coverage", "about": "These values are gathered from the members' own records, and the series may have further members that aren't given here. A pair of members is compared in the methods that have both. The methods disagree on it if two put it in opposite orders, each by more than any stated margin, and it's otherwise too close to tell if one is within that margin. Signs are counted likewise. A percentage is null where the mean size is within the margin. Agreement between methods doesn't show that they're right.", "quantities": [{"quantity": "the shallow state's energy over that on the face, in eV", "methods_and_checks": ["Plane-wave PAW DFT in VASP 6.6.1, with its usual datasets at 450 eV. rev-vdW-DF2 made the structures, from the proposals of the learned potential PET-MAD. RPBE, BEEF-vdW and r²SCAN+rVV10 are single points on those, with all lengths scaled to each one's own lattice. The face is an ideal one, in a small cell with no other defect, and energies are electronic unless they say otherwise. The shallow zone is the first 2 to 3 Å under the face, and the deep one the next as many. The values are for one atom going under, while any others stay on the face. Our check against measurements, mostly quoted ones, had only lone atoms in pure metals, with no halogen and only two on a lattice site. It added the interstitials' zero-point energies. For the deepest H's energy against the enthalpy of solution in the bulk, in 14 cases (H), rev-vdW-DF2 was off by a mean 0.11 eV (24% of their mean size), and by 21% in the changes between them, which met our mark. The first figure is 42% in RPBE, 52% in BEEF-vdW and 23% in r²SCAN+rVV10. For the face's state against the deepest, beside the enthalpy of segregation, in 15 cases (C, S, Si and H), rev-vdW-DF2 was off by a mean 0.29 eV (23% of their mean size), and by 56% in the changes between them, which missed our mark. The first figure is 25% in RPBE, 25% in BEEF-vdW and 30% in r²SCAN+rVV10. Those on a lattice site were off by 0.70 eV (50%) and 0.75 eV (79%), against measurements that we had marked beforehand as weak. For the barriers against measured ones, most of which are of diffusion in the bulk and were set beside the inner hop's, in 15 cases (C, H, N and O), rev-vdW-DF2 was off by a mean 0.24 eV (18% of their mean size), and by 34% in the changes between them, which missed our mark. The first figure is 17% in RPBE, 19% in BEEF-vdW and 19% in r²SCAN+rVV10."], "members": [{"member": "1.8 on each nm²", "rev-vdW-DF2": 2.45, "RPBE": 2.68, "BEEF-vdW": 2.68, "r²SCAN+rVV10": 2.68}, {"member": "5.3 on each nm²", "rev-vdW-DF2": 1.8, "RPBE": 2.02, "BEEF-vdW": 2.03, "r²SCAN+rVV10": 2.03}, {"member": "10.5 on each nm²", "rev-vdW-DF2": 0.48, "RPBE": 0.79, "BEEF-vdW": 0.76, "r²SCAN+rVV10": 0.67}], "agreement": {"margin": 0.05, "all methods": {"on_each_member's_sign": {"agree": 3, "disagree": 0}, "on_each_pair's_order": {"agree": 3, "disagree": 0}}, "RPBE against rev-vdW-DF2": {"on_each_member's_sign": {"agree": 3, "disagree": 0}, "on_each_pair's_order": {"agree": 3, "disagree": 0}, "mean_difference": 0.253, "mean_absolute_difference_as_percent_of_the_mean_size": 16.1, "mean_absolute_difference_in_changes_between_members_as_percent_of_their_mean_size": 4.6}, "BEEF-vdW against rev-vdW-DF2": {"on_each_member's_sign": {"agree": 3, "disagree": 0}, "on_each_pair's_order": {"agree": 3, "disagree": 0}, "mean_difference": 0.247, "mean_absolute_difference_as_percent_of_the_mean_size": 15.6, "mean_absolute_difference_in_changes_between_members_as_percent_of_their_mean_size": 2.5}, "r²SCAN+rVV10 against rev-vdW-DF2": {"on_each_member's_sign": {"agree": 3, "disagree": 0}, "on_each_pair's_order": {"agree": 3, "disagree": 0}, "mean_difference": 0.217, "mean_absolute_difference_as_percent_of_the_mean_size": 13.7, "mean_absolute_difference_in_changes_between_members_as_percent_of_their_mean_size": 2.0}}}, {"quantity": "the deep state's energy over that on the face, in eV", "methods_and_checks": ["Plane-wave PAW DFT in VASP 6.6.1, with its usual datasets at 450 eV. rev-vdW-DF2 made the structures, from the proposals of the learned potential PET-MAD. RPBE, BEEF-vdW and r²SCAN+rVV10 are single points on those, with all lengths scaled to each one's own lattice. The face is an ideal one, in a small cell with no other defect, and energies are electronic unless they say otherwise. The shallow zone is the first 2 to 3 Å under the face, and the deep one the next as many. The values are for one atom going under, while any others stay on the face. Our check against measurements, mostly quoted ones, had only lone atoms in pure metals, with no halogen and only two on a lattice site. It added the interstitials' zero-point energies. For the deepest H's energy against the enthalpy of solution in the bulk, in 14 cases (H), rev-vdW-DF2 was off by a mean 0.11 eV (24% of their mean size), and by 21% in the changes between them, which met our mark. The first figure is 42% in RPBE, 52% in BEEF-vdW and 23% in r²SCAN+rVV10. For the face's state against the deepest, beside the enthalpy of segregation, in 15 cases (C, S, Si and H), rev-vdW-DF2 was off by a mean 0.29 eV (23% of their mean size), and by 56% in the changes between them, which missed our mark. The first figure is 25% in RPBE, 25% in BEEF-vdW and 30% in r²SCAN+rVV10. Those on a lattice site were off by 0.70 eV (50%) and 0.75 eV (79%), against measurements that we had marked beforehand as weak. For the barriers against measured ones, most of which are of diffusion in the bulk and were set beside the inner hop's, in 15 cases (C, H, N and O), rev-vdW-DF2 was off by a mean 0.24 eV (18% of their mean size), and by 34% in the changes between them, which missed our mark. The first figure is 17% in RPBE, 19% in BEEF-vdW and 19% in r²SCAN+rVV10."], "members": [{"member": "1.8 on each nm²", "rev-vdW-DF2": 3.09, "RPBE": 3.3, "BEEF-vdW": 3.32, "r²SCAN+rVV10": 3.38}, {"member": "5.3 on each nm²", "rev-vdW-DF2": 2.7, "RPBE": 2.9, "BEEF-vdW": 2.94, "r²SCAN+rVV10": 3.01}, {"member": "10.5 on each nm²", "rev-vdW-DF2": 1.33, "RPBE": 1.61, "BEEF-vdW": 1.63, "r²SCAN+rVV10": 1.55}], "agreement": {"margin": 0.05, "all methods": {"on_each_member's_sign": {"agree": 3, "disagree": 0}, "on_each_pair's_order": {"agree": 3, "disagree": 0}}, "RPBE against rev-vdW-DF2": {"on_each_member's_sign": {"agree": 3, "disagree": 0}, "on_each_pair's_order": {"agree": 3, "disagree": 0}, "mean_difference": 0.23, "mean_absolute_difference_as_percent_of_the_mean_size": 9.7, "mean_absolute_difference_in_changes_between_members_as_percent_of_their_mean_size": 4.5}, "BEEF-vdW against rev-vdW-DF2": {"on_each_member's_sign": {"agree": 3, "disagree": 0}, "on_each_pair's_order": {"agree": 3, "disagree": 0}, "mean_difference": 0.257, "mean_absolute_difference_as_percent_of_the_mean_size": 10.8, "mean_absolute_difference_in_changes_between_members_as_percent_of_their_mean_size": 4.0}, "r²SCAN+rVV10 against rev-vdW-DF2": {"on_each_member's_sign": {"agree": 3, "disagree": 0}, "on_each_pair's_order": {"agree": 3, "disagree": 0}, "mean_difference": 0.273, "mean_absolute_difference_as_percent_of_the_mean_size": 11.5, "mean_absolute_difference_in_changes_between_members_as_percent_of_their_mean_size": 5.1}}}, {"quantity": "the barrier from the face to the shallow state, in eV", "methods_and_checks": ["Plane-wave PAW DFT in VASP 6.6.1, with its usual datasets at 450 eV. rev-vdW-DF2 made the structures, from the proposals of the learned potential PET-MAD. RPBE, BEEF-vdW and r²SCAN+rVV10 are single points on those, with all lengths scaled to each one's own lattice. The face is an ideal one, in a small cell with no other defect, and energies are electronic unless they say otherwise. The shallow zone is the first 2 to 3 Å under the face, and the deep one the next as many. The values are for one atom going under, while any others stay on the face. Our check against measurements, mostly quoted ones, had only lone atoms in pure metals, with no halogen and only two on a lattice site. It added the interstitials' zero-point energies. For the deepest H's energy against the enthalpy of solution in the bulk, in 14 cases (H), rev-vdW-DF2 was off by a mean 0.11 eV (24% of their mean size), and by 21% in the changes between them, which met our mark. The first figure is 42% in RPBE, 52% in BEEF-vdW and 23% in r²SCAN+rVV10. For the face's state against the deepest, beside the enthalpy of segregation, in 15 cases (C, S, Si and H), rev-vdW-DF2 was off by a mean 0.29 eV (23% of their mean size), and by 56% in the changes between them, which missed our mark. The first figure is 25% in RPBE, 25% in BEEF-vdW and 30% in r²SCAN+rVV10. Those on a lattice site were off by 0.70 eV (50%) and 0.75 eV (79%), against measurements that we had marked beforehand as weak. For the barriers against measured ones, most of which are of diffusion in the bulk and were set beside the inner hop's, in 15 cases (C, H, N and O), rev-vdW-DF2 was off by a mean 0.24 eV (18% of their mean size), and by 34% in the changes between them, which missed our mark. The first figure is 17% in RPBE, 19% in BEEF-vdW and 19% in r²SCAN+rVV10."], "members": [{"member": "1.8 on each nm²", "rev-vdW-DF2": 2.61, "RPBE": 2.79, "BEEF-vdW": 2.81, "r²SCAN+rVV10": 2.9}, {"member": "5.3 on each nm²", "rev-vdW-DF2": 2.67, "RPBE": 2.74, "BEEF-vdW": 2.8, "r²SCAN+rVV10": 2.96}, {"member": "10.5 on each nm²", "rev-vdW-DF2": 1.73, "RPBE": 1.93, "BEEF-vdW": 1.93, "r²SCAN+rVV10": 1.95}], "agreement": {"margin": 0.05, "all methods": {"on_each_member's_sign": {"agree": 3, "disagree": 0}, "on_each_pair's_order": {"agree": 2, "disagree": 0, "too_close_to_tell": 1}}, "RPBE against rev-vdW-DF2": {"on_each_member's_sign": {"agree": 3, "disagree": 0}, "on_each_pair's_order": {"agree": 2, "disagree": 0, "too_close_to_tell": 1}, "mean_difference": 0.15, "mean_absolute_difference_as_percent_of_the_mean_size": 6.4, "mean_absolute_difference_in_changes_between_members_as_percent_of_their_mean_size": 13.8}, "BEEF-vdW against rev-vdW-DF2": {"on_each_member's_sign": {"agree": 3, "disagree": 0}, "on_each_pair's_order": {"agree": 2, "disagree": 0, "too_close_to_tell": 1}, "mean_difference": 0.177, "mean_absolute_difference_as_percent_of_the_mean_size": 7.6, "mean_absolute_difference_in_changes_between_members_as_percent_of_their_mean_size": 7.4}, "r²SCAN+rVV10 against rev-vdW-DF2": {"on_each_member's_sign": {"agree": 3, "disagree": 0}, "on_each_pair's_order": {"agree": 3, "disagree": 0}, "mean_difference": 0.267, "mean_absolute_difference_as_percent_of_the_mean_size": 11.4, "mean_absolute_difference_in_changes_between_members_as_percent_of_their_mean_size": 7.4}}}, {"quantity": "the barrier from the shallow state to the deep state, in eV", "methods_and_checks": ["Plane-wave PAW DFT in VASP 6.6.1, with its usual datasets at 450 eV. rev-vdW-DF2 made the structures, from the proposals of the learned potential PET-MAD. RPBE, BEEF-vdW and r²SCAN+rVV10 are single points on those, with all lengths scaled to each one's own lattice. The face is an ideal one, in a small cell with no other defect, and energies are electronic unless they say otherwise. The shallow zone is the first 2 to 3 Å under the face, and the deep one the next as many. The values are for one atom going under, while any others stay on the face. Our check against measurements, mostly quoted ones, had only lone atoms in pure metals, with no halogen and only two on a lattice site. It added the interstitials' zero-point energies. For the deepest H's energy against the enthalpy of solution in the bulk, in 14 cases (H), rev-vdW-DF2 was off by a mean 0.11 eV (24% of their mean size), and by 21% in the changes between them, which met our mark. The first figure is 42% in RPBE, 52% in BEEF-vdW and 23% in r²SCAN+rVV10. For the face's state against the deepest, beside the enthalpy of segregation, in 15 cases (C, S, Si and H), rev-vdW-DF2 was off by a mean 0.29 eV (23% of their mean size), and by 56% in the changes between them, which missed our mark. The first figure is 25% in RPBE, 25% in BEEF-vdW and 30% in r²SCAN+rVV10. Those on a lattice site were off by 0.70 eV (50%) and 0.75 eV (79%), against measurements that we had marked beforehand as weak. For the barriers against measured ones, most of which are of diffusion in the bulk and were set beside the inner hop's, in 15 cases (C, H, N and O), rev-vdW-DF2 was off by a mean 0.24 eV (18% of their mean size), and by 34% in the changes between them, which missed our mark. The first figure is 17% in RPBE, 19% in BEEF-vdW and 19% in r²SCAN+rVV10."], "members": [{"member": "1.8 on each nm²", "rev-vdW-DF2": 1.7, "RPBE": 1.64, "BEEF-vdW": 1.67, "r²SCAN+rVV10": 1.91}, {"member": "5.3 on each nm²", "rev-vdW-DF2": 2.11, "RPBE": 2.03, "BEEF-vdW": 2.09, "r²SCAN+rVV10": 2.31}, {"member": "10.5 on each nm²", "rev-vdW-DF2": 2.09, "RPBE": 2.0, "BEEF-vdW": 2.06, "r²SCAN+rVV10": 2.23}], "agreement": {"margin": 0.05, "all methods": {"on_each_member's_sign": {"agree": 3, "disagree": 0}, "on_each_pair's_order": {"agree": 2, "disagree": 0, "too_close_to_tell": 1}}, "RPBE against rev-vdW-DF2": {"on_each_member's_sign": {"agree": 3, "disagree": 0}, "on_each_pair's_order": {"agree": 2, "disagree": 0, "too_close_to_tell": 1}, "mean_difference": -0.0767, "mean_absolute_difference_as_percent_of_the_mean_size": 3.9, "mean_absolute_difference_in_changes_between_members_as_percent_of_their_mean_size": 7.3}, "BEEF-vdW against rev-vdW-DF2": {"on_each_member's_sign": {"agree": 3, "disagree": 0}, "on_each_pair's_order": {"agree": 2, "disagree": 0, "too_close_to_tell": 1}, "mean_difference": -0.0267, "mean_absolute_difference_as_percent_of_the_mean_size": 1.4, "mean_absolute_difference_in_changes_between_members_as_percent_of_their_mean_size": 2.4}, "r²SCAN+rVV10 against rev-vdW-DF2": {"on_each_member's_sign": {"agree": 3, "disagree": 0}, "on_each_pair's_order": {"agree": 2, "disagree": 0, "too_close_to_tell": 1}, "mean_difference": 0.183, "mean_absolute_difference_as_percent_of_the_mean_size": 9.3, "mean_absolute_difference_in_changes_between_members_as_percent_of_their_mean_size": 17.1}}}]}